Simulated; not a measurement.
{"formula": "Zr3CoNi", "space_group": "C2/m", "property": "Bader charges", "method": {"name": "r²SCAN, with Bader's analysis of the density", "program": "our DFT code", "known_error": "In our tests on over 100 crystals, our DFT code's and VASP's mean charges of an element differed by 0.01 e in the median, and by about 0.3 e at most, in perchlorates, where our DFT code's match a calculation with all the electrons."}, "notes": ["Sites are numbered by element in the order of the structure's list, and are given only where an element's atoms differ by 0.05 e or more.", "A Bader charge is not an oxidation state: in a salt it's usually smaller, and in an alloy it also counts how the atoms share the space.", "Our own script averages the atoms' charges, and gives any maximum of the density on a bond between two like atoms of a non-metal or metalloid to those atoms.", "Electrons between the atoms, as in an electride, count as an atom's unless the density has a maximum there.", "The remaining notes are on the crystal's structure and ground state.", "r²SCAN puts the magnetic metals Cr, Fe and Co too low in energy beside many of their compounds, so one that has been made can seem unstable, most of all where that element is among its competing phases."], "caution": "The crystal's structure or ground state is in some doubt; see the notes after the results.", "structure": {"cell": {"a": 9.143, "b": 5.551, "c": 7.769, "beta": 115.55}, "sites": [["Zr", "4i", 0.0065, 0, 0.2586], ["Zr", "4i", 0.3013, 0, 0.1357], ["Zr", "4i", 0.3027, 0, 0.6706], ["Co", "4g", 0, 0.2667, 0], ["Ni", "4h", 0, 0.2932, 0.5]], "relaxed_in": "r²SCAN", "starting_structure": "a calculated one from the Alexandria database"}, "values": {"mean_charges_e": {"Zr": 1.1, "Co": -1.73, "Ni": -1.56}, "charges_of_unlike_sites_e": {"Zr1": 0.76, "Zr2": 1.31, "Zr3": 1.21}, "mean_basin_volumes_Å3": {"Zr": 16.6, "Co": 19.3, "Ni": 19.7}}, "ground_state": {"method": "r²SCAN", "program": "our DFT code", "energy_above_hull_meV_per_atom": 120, "magnetic_order": "none"}, "notes_on_the_results": {"notes": ["The remaining notes are on the crystal's structure and ground state.", "Started from a learned potential's guess instead, DFT relaxes the crystal into another form, with space group C2/m and 18.07 Å³ per atom, which is 7 meV per atom lower, and which the energy above the hull doesn't count."]}, "run_times": {"this_property": ["Our DFT code, r²SCAN single point with Bader charges (10 atoms, 486 k-points): 27 s on 16 vCPUs (Intel Xeon)."]}}